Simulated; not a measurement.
{"formula": "InGa7N8", "space_group": "Cm", "property": "orbital make-up of the electronic states", "method": {"name": "r²SCAN, with Löwdin's projections of the states", "program": "our DFT code", "known_error": "In our tests on 61 crystals, our DFT code and VASP agreed within 0.05 eV on a centre and 1 point on a share nine times in ten, but another choice of orbitals often changes a share by 10 to 60% of itself, and typically moves a centre by 0.1 eV, or by 0.3 for an early metal's d and 0.7 for a metal's p."}, "notes": ["Our DFT code projects the states on free atoms' orbitals, made orthogonal by Löwdin's method, and our own script averages over energy, so counts and shares are approximate.", "A shell's centre is the mean energy of the middle 80% of its filled states, over all its element's atoms, and its marks are the means around their 10% and 90% points. Its count includes its share of the bonds, so a formally empty shell has one too.", "What a shell has below the lowest energy that is counted, as in the 2s bands of N, O and F, is left out, so its count can be short.", "Energies are from the valence-band top, and states are counted down to −12 eV, or −17 for In 5s and Ga 4s. A shell may have gaps between its marks, so its centre is a mean and needn't be a level. Weight in a distant band can pull a mark far out, and the centre too.", "The shares of the highest filled and the lowest empty state are means over any states that are degenerate with them. Those within 0.3 eV can differ, since a flatter band nearby can outweigh that state.", "These states are calculated without spin–orbit coupling, which would split In 5p.", "The remaining notes are on the crystal's structure and ground state.", "The gap in r²SCAN is typically 20 to 30% too narrow, by our tests."], "caution": "Some of these results are doubtful; see the notes after them.", "structure": {"cell": {"a": 10.509, "b": 6.455, "c": 7.669, "beta": 133.15}, "sites": [["In", "2a", 0, 0, 0], ["Ga", "2a", 0.0865, 0, 0.6668], ["Ga", "2a", 0.501, 0, 0.0054], ["Ga", "2a", 0.578, 0, 0.6665], ["Ga", "4b", 0.2498, 0.2524, 0.5026], ["Ga", "4b", 0.3363, 0.2496, 0.1729], ["N", "2a", 0.2018, 0, 0.0009], ["N", "2a", 0.2747, 0, 0.6686], ["N", "2a", 0.69, 0, 0.0039], ["N", "2a", 0.7544, 0, 0.6489], ["N", "4b", 0.0246, 0.2636, 0.1807], ["N", "4b", 0.4376, 0.2522, 0.5038]], "relaxed_in": "r²SCAN", "starting_structure": "an ordered model of a disordered alloy, made by putting other elements into a structure from the Materials Project or the Crystallography Open Database and relaxing it with the learned potential PET-OMat"}, "values": {"filled_shells": {"In 5s": {"electrons_per_atom": 0.7, "centre_eV": -5.96, "lower_mark_eV": -15.0, "upper_mark_eV": -2.4}, "In 5p": {"electrons_per_atom": 1.0, "centre_eV": -3.1, "lower_mark_eV": -8.7, "upper_mark_eV": -0.8}, "Ga 4s": {"electrons_per_atom": 0.8, "centre_eV": -7.24, "lower_mark_eV": -15.8, "upper_mark_eV": -3.3}, "Ga 4p": {"electrons_per_atom": 1.0, "centre_eV": -3.36, "lower_mark_eV": -7.4, "upper_mark_eV": -1.4}, "N 2p": {"electrons_per_atom": 4.2, "centre_eV": -2.78, "lower_mark_eV": -5.9, "upper_mark_eV": -0.8}}, "shares_within_0.3_eV_of_the_valence_band_top_percent": {"N 2p": 92, "Ga 4p": 2, "In 5p": 2, "the rest": 5}, "shares_within_0.3_eV_of_the_conduction_band_bottom_percent": {"Ga 4s": 39, "N 2p": 9, "In 5s": 8, "Ga 4p": 3, "In 5p": 1, "the rest": 40}, "shares_of_the_highest_filled_state_percent": {"N 2p": 93, "In 5p": 1, "the rest": 5}, "shares_of_the_lowest_empty_state_percent": {"Ga 4s": 45, "In 5s": 10, "N 2p": 1, "the rest": 44}}, "ground_state": {"method": "r²SCAN", "program": "our DFT code", "energy_above_hull_meV_per_atom": 30, "magnetic_order": "none"}, "notes_on_the_results": {"notes": ["The rest of the states lies in shells that aren't named, such as most elements' outer s, or in no orbital, as between the atoms. At the conduction-band bottom it is so large that the named shells are a poor description."]}, "run_times": {"this_property": ["Our DFT code, r²SCAN single point with density of states (16 atoms, 5×5×5 k-mesh, 11×11×11 k-mesh for the density of states): 64 s on 16 vCPUs (AMD EPYC)."]}}